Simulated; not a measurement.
{"property": "capture of carriers at a defect's level", "host": "α-quartz SiO₂", "formula": "SiO2", "space_group": "P3_221", "defect": "Ge on a site of Si next to Sn on a site of Si", "symbol": "Ge_Si–Sn_Si", "level": "(-1/-2)", "series": ["Capture at the levels of Ge_Si–Sn_Si in α-quartz SiO₂", "Capture at the (-1/-2) level of Ge_Si in α-quartz SiO₂, alone and with a neighbouring defect", "Capture at the (-1/-2) level of Sn_Si in α-quartz SiO₂, alone and with a neighbouring defect"], "method": "Every value is calculated by DFT, and not measured, in our plane-wave PAW DFT code. Each is under its method's name: the screened hybrid HSE06; DD-r²SCAN, which is r²SCAN with a share of 1/ε∞ = 0.417 of unscreened exact exchange; the middle-range hybrid HISS; or plain r²SCAN, whose gap is too narrow. The cell has 144 sites, on r²SCAN's lattice, with one mean-value k-point and smooth cutoffs centred on 510 eV (HSE06 and HISS) and 540 eV (DD-r²SCAN and r²SCAN). Each charge's start came from a search of many sites, shapes and spins in r²SCAN and HSE06, on an earlier build. HSE06 relaxed those starts. To find two states that a downhill path joins, one charge's structure is then given the other charge and relaxed. Each method relaxed both states at those spins, and followed each along the line through the minima, with closed shells kept unpolarised. Lower electronic states were searched for at both minima's structures, and not at the other points. The points take a looser SCF tolerance than the default, which moved a test's energy by under 0.2 meV. Where the carrier leaves its orbital on the defect, the difference of the two curves is extended as a straight line. Levels have Kumagai and Oba's correction (Phys. Rev. B 89, 195205), and count from that method's own band edges. The ions beyond the cell are added, as a second vibration that a point charge displaces, to the relaxation energies, Huang–Rhys factors, light, barriers and cross-sections. Cross-sections follow Alkauskas, Yan and Van de Walle (Phys. Rev. B 90, 075202), on each method's anharmonic curves. All take HSE06's electron–phonon coupling with the bands within 26 meV of the edge, uncorrected for the cell's charge, and a point charge's Sommerfeld factor at HSE06's harmonic mean mass. That analysis is by our own code. There is no spin–orbit coupling, dispersion term, vibrational entropy or narrowing of the gap by vibrations.", "lab_check": {"result": "This kind missed most of the marks that were set before it was compared with measurements. Only its levels passed. The figures are HSE06's, mostly for Si, Ge and GaN, and no gate oxide or silicon nitride was checked.", "levels": "Passed in HSE06 and DD-r²SCAN, and missed in the other two. 55 of 57 were found, and missed by 0.13 eV on average (10% of the gap), and by up to 0.67. DD-r²SCAN's missed by 0.13, HISS's by 0.18 and r²SCAN's by 0.28. Differences within a host missed by 0.14 eV, which is 90% of their mean size, though those over 0.2 eV had the right sign in 93% of pairs. The only three in oxides (Ga₂O₃ and ZnO) were all about 0.4 eV too shallow (34 to 71% of their depth). HSE06's gaps of GaN and AlN are 8% too narrow, and the other hybrids' 5 to 16% too wide. Oxides' gaps may be further off.", "relaxation_energies": "Missed. 20 were too large by 0.17 eV on average (53% of the measured mean), as an offset and not a factor, and the other hybrids' were larger still. In GaN about 0.07 eV of that comes from how the measured ones are defined. Changes within a host were good to 28%, and those over 0.1 eV had the right sign in 96% of pairs. Ten phonon energies were 37% too low, largely as they leave out the ions beyond the cell.", "light": "Missed. All 16 energies were too low, by 0.45 eV on average (17%; DD-r²SCAN's missed by 12% and HISS's by 11%) and by up to 1.3 in ZnO, though changes over 0.2 eV within a host all had the right sign. Ten widths in GaN were within 11% on average, but their order was unreliable.", "cross_sections": "Missed badly. 30 of 44 got a value. The 16 that release under three times their relaxation energy were off by a median factor of 10, and by up to 10⁵. The other 14 were off by a median factor of about 6,000, and by up to 10¹⁰ or more, nearly all too low, as were all 7 at attractive centres.", "barriers": "Missed. The cross-sections' own had a value for only 11, which missed by 0.02 eV on average, or as much as their size. Of the 16 classical barriers on the curves, 8 were under 0.1 eV, and the rest were 0.12 to 2.3 eV. So a high barrier or a small cross-section here doesn't show that the real capture is slow."}, "known_error": "A random sample, of 69 levels of 25 defects, was repeated in HSE06 in a cell about twice as large, at one k-point. In gaps over 2 eV the levels moved by 0.3% of the gap on average, the relaxation energies by 1.5% of their mean and the barriers by 5% of theirs. In narrower gaps those were 1.3%, 7% and 27%, the last mostly in a few cases. Cross-sections typically moved under twofold, but at worst by over 10⁵ (in Ge). By the later, fuller set of those repeats, about one in nine distances between the minima, and one in seven Huang–Rhys factors, moved by 10% or more. Searching 26 crossings in all coordinates changed their barriers by about 20% of their mean, and lowered 5 by over 0.1 eV. In a small cell, VASP's HSE06 repeated 172 sums of the two relaxation energies to 0.3% of their mean in the wider gaps, and to 0.5% in the narrower. In one more it ended in another electronic state, and was 55% higher. A barrier that rests on an extended curve is rough. Searching 61 defects again, with three times the random moves, found a lower state at 7 of their 183 stable charges (4%).", "definitions": "Q is the mass-weighted distance along the straight line from the higher charge's minimum (x = 0) to the lower's (x = 1). A charge's relaxation energy is its energy at the other's structure above its own minimum. Its phonon energy is from the cell's curvature along Q about that minimum, and its Huang–Rhys factor counts the phonons in its relaxation. A barrier on the curves is the least classical energy at which the two states meet, with the carrier at its band's edge. Tunnelling or a crossing off the line can make a real activation energy far lower, and a repulsive centre's field adds to it. Marcus's is (released − λ)²/4λ, for the mean relaxation energy λ, where the two are within twofold. A capture is inverted if it releases more than the final charge's relaxation energy. Light's energies are vertical ones, between the level and that band's edge. They're given where they lie in the gap and both charges keep the carrier on the defect, and don't show that it glows. A width is at half height, for a Gaussian. It takes one vibration along the line for all those in the cell, and so is narrower than they would give wherever soft and stiff ones both take part. A cross-section is for direct capture by many phonons alone, into one final structure, and is the coefficient over √(3kT/m), with the density-of-states mass. It leaves out capture through excited or hydrogen-like states, other vibrations, Auger capture and light, so a real one can be far larger. The carrier is taken to be in its band, though many oxides trap holes by themselves. A host's atom between the sites, with an empty site beside it, has sometimes just swung aside by about 1 Å, with its bonds whole. A small v is a vacancy.", "notes_with_values_in_HSE06_unless_they_name_another_method": ["Some of these results are doubtful; see the notes after them."], "band_gap_eV": {"HSE06": 7.82, "DD-r²SCAN": 10.58, "HISS": 8.97, "r²SCAN": 6.61}, "level_above_valence_band_eV": {"HSE06": 6.46, "DD-r²SCAN": 8.37, "HISS": 7.28, "r²SCAN": 5.52}, "distance_between_the_minima_u½Å": {"HSE06": 3.55, "DD-r²SCAN": 3.99, "HISS": 3.89, "r²SCAN": 3.48}, "longest_move_of_an_atom_Å": {"HSE06": 0.33, "DD-r²SCAN": 0.35, "HISS": 0.33, "r²SCAN": 0.34}, "part_of_each_relaxation_energy_from_ions_beyond_the_cell_eV": 0.33, "states": [{"charge": -1, "net_spin_μB": 1, "structure_in_HSE06": "One Ge lies on a 4-fold site of Si, with 4 O at 1.71 to 1.75 Å. One Sn lies 0.31 Å from a 4-fold site of Si, with 4 O at 1.97 to 2.08 Å. Those two atoms are 3.00 Å apart.", "relaxation_energy_eV": {"HSE06": 1.49, "DD-r²SCAN": 1.58, "HISS": 1.61, "r²SCAN": 1.43}, "phonon_energy_meV": {"HSE06": 28, "DD-r²SCAN": 26, "HISS": 27, "r²SCAN": 28}, "Huang_Rhys_factor": {"HSE06": 44.0, "DD-r²SCAN": 51.0, "HISS": 49.0, "r²SCAN": 42.0}}, {"charge": -2, "net_spin_μB": 0, "structure_in_HSE06": "One Ge lies on a 4-fold site of Si, with 4 O at 1.70 to 1.79 Å. One Sn lies 0.47 Å from a 4-fold site of Si, with 4 O at 2.03 to 2.36 Å. Those two atoms are 2.79 Å apart.", "relaxation_energy_eV": {"HSE06": 1.46, "DD-r²SCAN": 1.6, "HISS": 1.61, "r²SCAN": 1.37}, "phonon_energy_meV": {"HSE06": 29, "DD-r²SCAN": 27, "HISS": 27, "r²SCAN": 28}, "Huang_Rhys_factor": {"HSE06": 42.0, "DD-r²SCAN": 50.0, "HISS": 49.0, "r²SCAN": 39.0}}], "electron_capture": {"reaction": "Ge_Si–Sn_Si(-1) + e⁻ → Ge_Si–Sn_Si(-2)", "centre": "repulsive", "energy_released_eV": {"HSE06": 1.37, "DD-r²SCAN": 2.21, "HISS": 1.7, "r²SCAN": 1.09}, "barrier_on_the_curves_eV": {"HSE06": 0.0, "DD-r²SCAN": 0.07, "HISS": 0.0, "r²SCAN": 0.02}, "Marcus's_barrier_eV": {"HSE06": 0.0, "DD-r²SCAN": 0.06, "HISS": 0.0, "r²SCAN": 0.02}, "emitted_light_eV": {"DD-r²SCAN": 0.61, "HISS": 0.08}, "absorbed_light_that_frees_the_carrier_eV": {"HSE06": 2.86, "DD-r²SCAN": 3.79, "HISS": 3.3, "r²SCAN": 2.53}, "doubts_on_the_cross_section": "A point charge overstates the repulsion of so heavy or weakly screened a carrier.", "direct_multiphonon_cross_section_at_300_K_cm²": {"HSE06": 3.4e-18, "DD-r²SCAN": 8.6e-19, "HISS": 4.1e-18, "r²SCAN": 2.1e-18}, "its_range_among_the_hybrids_in_decades": 0.7, "in_HSE06": {"coupling_eV_per_u½Å": 0.077, "coupling_taken_at": "Ge_Si–Sn_Si(-2)", "Sommerfeld_factor_at_300_K": 3.5e-05, "coefficient_at_300_K_cm³_per_s": 5.7e-11, "cross_section_cm²": {"150 K": 1.7e-19, "450 K": 1.3e-17}, "its_activation_energy_near_300_K_eV": 0.09}}, "hole_capture": {"reaction": "Ge_Si–Sn_Si(-2) + h⁺ → Ge_Si–Sn_Si(-1)", "centre": "attractive", "energy_released_eV": {"HSE06": 6.46, "DD-r²SCAN": 8.37, "HISS": 7.28, "r²SCAN": 5.52}, "barrier_rests_on_an_extended_curve_in": "HSE06 and r²SCAN", "barrier_on_the_curves_eV": {"HSE06": "over 2.5", "DD-r²SCAN": "over 2.5", "HISS": "over 2.5", "r²SCAN": "over 2.5"}, "Marcus's_barrier_eV": {"HSE06": "over 2.5", "DD-r²SCAN": "over 2.5", "HISS": "over 2.5", "r²SCAN": "over 2.5"}, "emitted_light_eV": {"HSE06": 4.96, "DD-r²SCAN": 6.79, "HISS": 5.67, "r²SCAN": 4.08}, "its_width_at_0_K_eV": {"HSE06": 0.62, "DD-r²SCAN": 0.62, "HISS": 0.63, "r²SCAN": 0.62}, "absorbed_light_that_frees_the_carrier_eV": {"DD-r²SCAN": 9.97, "HISS": 8.89}, "doubts_on_the_cross_section": "In HSE06 the capture releases over three times its relaxation energy, where one vibration gives far too little, and other routes usually take over. An attractive centre often captures much faster through its hydrogen-like states.", "direct_multiphonon_cross_section_at_300_K_cm²": {"HSE06": "under 1e-24", "DD-r²SCAN": "under 1e-24", "HISS": "under 1e-24", "r²SCAN": "under 1e-24"}, "in_HSE06": {"coupling_eV_per_u½Å": 0.0051, "coupling_taken_at": "Ge_Si–Sn_Si(-1)", "Sommerfeld_factor_at_300_K": 130.0}}, "agreement_between_methods": {"the_level_lies": {"in the gap's upper half": "HSE06, DD-r²SCAN, HISS and r²SCAN"}, "the_lower_barrier_on_the_curves_is": {"the electron's": "HSE06, DD-r²SCAN, HISS and r²SCAN"}, "the_electron's_capture_is": {"not inverted": "HSE06 and r²SCAN", "inverted": "DD-r²SCAN and HISS"}, "the_hole's_capture_is": {"inverted": "HSE06, DD-r²SCAN, HISS and r²SCAN"}, "range_of_λ_among_the_hybrids_as_percent_of_its_mean": 9}, "atoms_in_HSE06": {"orbital_that_takes_the_carrier": "By Löwdin's projections at x = 0.5 and one k-point, which can make like atoms differ, it has 46% on Sn1 (mostly s), 24% on O1 (mostly p) and 13% on O7 (mostly p), and 1% on the half of the atoms that is furthest from the defect.", "bonds_and_near_distances_that_change_most_Å_from_-1_to_-2": ["O1–Sn1 2.081 → 2.362", "O7–Sn1 2.020 → 2.111", "O6–Sn1 1.982 → 2.052", "O5–Sn1 1.969 → 2.027", "O2–Ge1 1.730 → 1.773", "O4–Ge1 1.755 → 1.792"], "columns": "atom | place at x = 0, in Å from the defect's middle | move to x = 1, in Å | moments at x = 0 and 1, in μB | Bader charges likewise", "nearest_atoms": ["Ge1 | 0.28 -1.19 -0.88 | -0.13 0.09 0.06 | 0.04 0.00 | 2.56 2.46", "Sn1 | -0.28 1.19 0.88 | 0.14 -0.02 -0.07 | 0.41 0.00 | 2.03 1.54", "O1 | -1.03 -0.14 -0.54 | -0.28 -0.11 -0.14 | 0.22 0.00 | -1.24 -1.28", "O2 | -0.45 -2.67 -1.36 | 0.11 -0.05 0.06 | 0.00 0.00 | -1.52 -1.54", "O3 | 1.35 -0.59 -2.13 | -0.07 0.03 0.03 | 0.01 0.00 | -1.51 -1.53", "O4 | 1.35 -1.68 0.41 | -0.04 0.02 0.00 | 0.02 0.00 | -1.52 -1.53", "O5 | -1.17 2.86 0.37 | 0.00 -0.01 0.04 | 0.03 0.00 | -1.53 -1.55", "O6 | -1.52 0.63 2.33 | 0.03 -0.02 -0.07 | 0.02 0.00 | -1.54 -1.56", "O7 | 1.15 1.97 2.07 | -0.10 0.10 0.22 | 0.15 0.00 | -1.51 -1.57"]}, "curves_in_HSE06": {"columns": "x | Q in u½Å | the cell's energy in eV above its own minimum, of Ge_Si–Sn_Si(-1) | of Ge_Si–Sn_Si(-2). Brackets mark a point that the curve leaves out, as one charge's electrons are changing their state there or before it, and a dash one that wasn't obtained.", "points": ["-1.61 | -5.70 | 2.539 | (4.862)", "-1.11 | -3.94 | 1.354 | (3.659)", "-0.71 | -2.50 | 0.586 | 2.730", "-0.34 | -1.21 | 0.140 | 1.879", "0.00 | 0.00 | 0.000 | 1.127", "0.25 | 0.89 | 0.076 | 0.658", "0.50 | 1.77 | 0.300 | 0.300", "0.75 | 2.66 | 0.665 | 0.077", "1.00 | 3.55 | 1.160 | 0.000", "1.34 | 4.76 | 2.024 | 0.143", "1.70 | 6.02 | 3.130 | 0.600", "2.07 | 7.33 | 4.462 | 1.395", "2.46 | 8.73 | (6.072) | 2.590"]}, "host_crystal": {"primitive_cell_Å": ["4.9192 0.0000 0.0000", "-2.4596 4.2602 0.0000", "0.0000 0.0000 5.4160"], "supercell_matrix": [[-2, 1, 0], [-2, -3, 0], [2, 1, 2]], "nearest_image_Å": 13, "means_over_directions_in_r²SCAN": {"optical_permittivity": 2.4, "static_permittivity": 4.5, "mean_longitudinal_optical_phonon_meV": 124}, "masses_of_one_band_and_valley_in_HSE06": {"electron": {"density_of_states": 0.49, "harmonic_mean": 0.49}, "hole": {"density_of_states": 4.2, "harmonic_mean": 3.0}}}, "notes_on_the_results": {"notes_with_values_in_HSE06_unless_they_name_another_method": ["The search for starts, in HSE06 or r²SCAN, met a state well under its own lowest Ge_Si–Sn_Si(-1), at this charge or another, in which the host had rearranged further or another defect had formed. That state wasn't taken as a start.", "The search for starts, in HSE06 or r²SCAN, met a state well under its own lowest Ge_Si–Sn_Si(-2), at this charge or another, in which the host had rearranged further or another defect had formed. That state wasn't taken as a start.", "A level that involves a strongly relaxed state can depend on the cell. "]}, "run_times": ["HSE06 relaxation and search for lower electronic states in our DFT code, 3 runs (144 atoms): 21 to 35 s each on one H100.", "HSE06 in our DFT code: both charges' relaxations, the points of both curves, and the searches for lower electronic states (144 atoms): 141 s on one H100.", "HSE06 relaxation of the perfect supercell, and band edges in the primitive cell, in our DFT code (144 atoms): 15 s on one H200.", "HSE06 electron–phonon couplings with the band edges in our DFT code (144 atoms): 130 s on one H100.", "DD-r²SCAN in our DFT code: both charges' relaxations, the points of both curves, and the searches for lower electronic states (144 atoms): 199 s on one H100.", "DD-r²SCAN relaxation of the perfect supercell, and band edges in the primitive cell, in our DFT code (144 atoms): 14 s on one H200.", "HISS in our DFT code: both charges' relaxations, the points of both curves, and the searches for lower electronic states (144 atoms): 214 s on one H100.", "HISS relaxation of the perfect supercell, and band edges in the primitive cell, in our DFT code (144 atoms): 24 s on one H200.", "r²SCAN in our DFT code: both charges' relaxations, the points of both curves, and the searches for lower electronic states (144 atoms): 557 s on 32 vCPUs (Intel Xeon 6975P-C).", "r²SCAN relaxation of the perfect supercell, and band edges in the primitive cell, in our DFT code (144 atoms): 10 s on 32 vCPUs (AMD EPYC)."]}